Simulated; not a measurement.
{"formula": "Eu5Pb3", "space_group": "I4/mcm", "property": "Bader charges", "method": {"name": "r²SCAN, with Bader's analysis of the density", "program": "our DFT code", "known_error": "In our tests on over 100 crystals, our DFT code's and VASP's mean charges of an element differed by 0.01 e in the median, and by about 0.3 e at most, in perchlorates, where our DFT code's match a calculation with all the electrons."}, "notes": ["Sites are numbered by element in the order of the structure's list, and are given only where an element's atoms differ by 0.05 e or more.", "A Bader charge is not an oxidation state: in a salt it's usually smaller, and in an alloy it also counts how the atoms share the space.", "Our own script averages the atoms' charges, and gives any maximum of the density on a bond between two like atoms of a non-metal or metalloid to those atoms.", "Electrons between the atoms, as in an electride, count as an atom's unless the density has a maximum there.", "The values leave out spin–orbit coupling.", "The remaining notes are on the crystal's structure and ground state.", "r²SCAN puts Eu's filled 4f levels too high, which narrows the gap of a compound of divalent Eu or closes it, and its volume can be 5% too small.", "r²SCAN can choose the wrong magnetic order in a metal."], "caution": "The crystal's structure or ground state is in some doubt; see the notes after the results.", "values": {"mean_charges_e": {"Eu": 1.11, "Pb": -1.86}, "charges_of_unlike_sites_e": {"Eu1": 0.88, "Eu2": 1.17, "Pb1": -1.55, "Pb2": -2.01}, "mean_basin_volumes_Å3": {"Eu": 25.1, "Pb": 48.0}}, "structure": {"cell": {"a": 12.92, "c": 6.461}, "sites": [["Eu", "4b", 0, 0.5, 0.25], ["Eu", "16k", 0.0848, 0.2175, 0], ["Pb", "4a", 0, 0, 0.25], ["Pb", "8h", 0.1585, 0.6585, 0]], "relaxed_in": "r²SCAN", "starting_structure": "a measured one from the Crystallography Open Database"}, "ground_state": {"method": "r²SCAN", "program": "our DFT code", "energy_above_hull_meV_per_atom": 0, "magnetic_order": "antiferromagnetic"}, "notes_on_the_results": {"notes": ["The remaining notes are on the crystal's structure and ground state.", "Learned potentials relaxed some other structures of this formula and put them higher, and DFT didn't calculate them, so one may still be lower.", "Spin–orbit coupling takes the ground state's density of states at the Fermi level from 1.47 to 2.06 per eV per atom. So large a change may come from a sharp peak, and is then unreliable."]}, "run_times": {"this_property": ["Our DFT code, r²SCAN single point with Bader charges (32 atoms, 80 k-points, spin-polarised): 3.0 min on 16 vCPUs (AMD EPYC)."]}}